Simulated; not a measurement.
{"formula": "Ti4GeSi7", "space_group": "I2_12_12_1", "property": "Raman spectrum", "method": {"name": "harmonic modes at Γ, from force constants by perturbation theory in r²SCAN", "program": "The DFT code, with our own scripts for the modes and their symmetries", "known_error": "In our tests on 8 metals, half of 23 measured Raman lines were met within 2.1%, but three were 13 to 15% off."}, "notes": ["Only a few kinds of bond are examined in naming a mode's motion, so it may also stretch others.", "The lines' areas aren't calculated.", "The k-points can move a metal's low modes far: in our tests a denser mesh raised one by half in one metal, and made a large imaginary one real in another."], "caution": "Some of these results are doubtful; see the notes after them.", "values": {"lines_allowed_by_symmetry": 69, "strongest_line_cm-1": null, "strongest_line_percent_of_area": null, "strongest_line_efficiency_1e-9_per_cm_per_sr": null, "total_efficiency_1e-9_per_cm_per_sr": null, "lines": [{"frequency_cm-1": 139, "symmetry": "B1", "kinetic_energy_and_motion": "Ge 64%, Si 27%"}, {"frequency_cm-1": 142, "symmetry": "A", "kinetic_energy_and_motion": "Ge 86%"}, {"frequency_cm-1": 148, "symmetry": "B2", "kinetic_energy_and_motion": "Ge 76%, Si 20%"}, {"frequency_cm-1": 151, "symmetry": "B3", "kinetic_energy_and_motion": "Ge 67%, Si 25%"}, {"frequency_cm-1": 174, "symmetry": "B2", "kinetic_energy_and_motion": "Ge 56%, Ti 28%, Si 16%"}, {"frequency_cm-1": 184, "symmetry": "B1", "kinetic_energy_and_motion": "Si 61%, Ge 31%"}, {"frequency_cm-1": 185, "symmetry": "B3", "kinetic_energy_and_motion": "Si 66%, Ti 31%"}, {"frequency_cm-1": 187, "symmetry": "B1", "kinetic_energy_and_motion": "Si 72%, Ti 20%"}, {"frequency_cm-1": 188, "symmetry": "A", "kinetic_energy_and_motion": "Si 91%"}, {"frequency_cm-1": 190, "symmetry": "B2", "kinetic_energy_and_motion": "Si 73%, Ti 17%"}, {"frequency_cm-1": 196, "symmetry": "B3", "kinetic_energy_and_motion": "Si 78%, Ti 22%"}, {"frequency_cm-1": 203, "symmetry": "A", "kinetic_energy_and_motion": "Si 79%, Ti 21%"}, {"frequency_cm-1": 203, "symmetry": "B1", "kinetic_energy_and_motion": "Si 66%, Ti 21%"}, {"frequency_cm-1": 205, "symmetry": "B3", "kinetic_energy_and_motion": "Si 82%, Ti 18%"}, {"frequency_cm-1": 205, "symmetry": "B2", "kinetic_energy_and_motion": "Si 77%, Ti 23%"}, {"frequency_cm-1": 205, "symmetry": "B1", "kinetic_energy_and_motion": "Si 68%, Ti 25%"}, {"frequency_cm-1": 211, "symmetry": "B2", "kinetic_energy_and_motion": "Ti 52%, Si 46%"}, {"frequency_cm-1": 216, "symmetry": "B2", "kinetic_energy_and_motion": "Si 78%, Ti 19%"}, {"frequency_cm-1": 217, "symmetry": "A", "kinetic_energy_and_motion": "Si 57%, Ti 42%"}, {"frequency_cm-1": 221, "symmetry": "B3", "kinetic_energy_and_motion": "Si 59%, Ti 40%"}, {"frequency_cm-1": 224, "symmetry": "B1", "kinetic_energy_and_motion": "Si 52%, Ti 35%"}, {"frequency_cm-1": 229, "symmetry": "B3", "kinetic_energy_and_motion": "Si 58%, Ti 42%"}, {"frequency_cm-1": 230, "symmetry": "B2", "kinetic_energy_and_motion": "Si 69%, Ti 31%"}, {"frequency_cm-1": 241, "symmetry": "A", "kinetic_energy_and_motion": "Si 94%; stretches Si–Si and Ti–Si"}, {"frequency_cm-1": 244, "symmetry": "B1", "kinetic_energy_and_motion": "Si 69%, Ti 17%; stretches Si–Si and Ti–Si"}, {"frequency_cm-1": 244, "symmetry": "B3", "kinetic_energy_and_motion": "Ti 50%, Si 42%"}, {"frequency_cm-1": 246, "symmetry": "B2", "kinetic_energy_and_motion": "Si 58%, Ti 38%"}, {"frequency_cm-1": 252, "symmetry": "B3", "kinetic_energy_and_motion": "Ti 55%, Si 42%"}, {"frequency_cm-1": 254, "symmetry": "B2", "kinetic_energy_and_motion": "Ti 59%, Si 37%"}, {"frequency_cm-1": 254, "symmetry": "A", "kinetic_energy_and_motion": "Ti 66%, Si 34%"}, {"frequency_cm-1": 260, "symmetry": "B3", "kinetic_energy_and_motion": "Si 50%, Ti 50%"}, {"frequency_cm-1": 260, "symmetry": "B1", "kinetic_energy_and_motion": "Ti 65%, Si 29%"}, {"frequency_cm-1": 266, "symmetry": "A", "kinetic_energy_and_motion": "Si 57%, Ti 41%"}, {"frequency_cm-1": 268, "symmetry": "A", "kinetic_energy_and_motion": "Si 68%, Ti 31%; stretches Si–Si and Ti–Si"}, {"frequency_cm-1": 268, "symmetry": "B1", "kinetic_energy_and_motion": "Si 58%, Ti 41%; stretches Si–Si"}, {"frequency_cm-1": 270, "symmetry": "B3", "kinetic_energy_and_motion": "Si 55%, Ti 45%"}, {"frequency_cm-1": 270, "symmetry": "B2", "kinetic_energy_and_motion": "Si 70%, Ti 28%"}, {"frequency_cm-1": 279, "symmetry": "B1", "kinetic_energy_and_motion": "Si 62%, Ti 36%"}, {"frequency_cm-1": 289, "symmetry": "B1", "kinetic_energy_and_motion": "Si 56%, Ti 38%"}, {"frequency_cm-1": 293, "symmetry": "B2", "kinetic_energy_and_motion": "Ti 68%, Si 31%; stretches Ti–Si"}, {"frequency_cm-1": 294, "symmetry": "A", "kinetic_energy_and_motion": "Ti 59%, Si 39%"}, {"frequency_cm-1": 295, "symmetry": "B3", "kinetic_energy_and_motion": "Ti 73%, Si 26%; stretches Ti–Si"}, {"frequency_cm-1": 300, "symmetry": "B3", "kinetic_energy_and_motion": "Ti 50%, Si 50%; stretches Ti–Si"}, {"frequency_cm-1": 300, "symmetry": "B1", "kinetic_energy_and_motion": "Si 70%, Ti 25%"}, {"frequency_cm-1": 300, "symmetry": "B1", "kinetic_energy_and_motion": "Ti 65%, Si 26%"}, {"frequency_cm-1": 302, "symmetry": "A", "kinetic_energy_and_motion": "Si 81%, Ti 18%"}, {"frequency_cm-1": 309, "symmetry": "B2", "kinetic_energy_and_motion": "Si 76%, Ti 22%; stretches Ti–Si and Si–Si"}, {"frequency_cm-1": 317, "symmetry": "B2", "kinetic_energy_and_motion": "Ti 57%, Si 32%"}, {"frequency_cm-1": 318, "symmetry": "B3", "kinetic_energy_and_motion": "Si 77%, Ti 23%; stretches Ti–Si and Si–Si"}, {"frequency_cm-1": 318, "symmetry": "A", "kinetic_energy_and_motion": "Si 82%, Ti 18%; stretches Ti–Si and Si–Si"}, {"frequency_cm-1": 323, "symmetry": "B2", "kinetic_energy_and_motion": "Ti 54%, Si 40%"}, {"frequency_cm-1": 325, "symmetry": "B3", "kinetic_energy_and_motion": "Ti 81%, Si 18%"}, {"frequency_cm-1": 326, "symmetry": "A", "kinetic_energy_and_motion": "Si 79%, Ti 21%; stretches Ti–Si and Si–Si"}, {"frequency_cm-1": 329, "symmetry": "B1", "kinetic_energy_and_motion": "Si 63%, Ti 33%; stretches Ti–Si and Si–Si"}, {"frequency_cm-1": 333, "symmetry": "B2", "kinetic_energy_and_motion": "Si 67%, Ti 28%; stretches Si–Si"}, {"frequency_cm-1": 350, "symmetry": "A", "kinetic_energy_and_motion": "Si 89%; stretches Ti–Si"}, {"frequency_cm-1": 359, "symmetry": "B3", "kinetic_energy_and_motion": "Si 89%; stretches Ti–Si"}, {"frequency_cm-1": 360, "symmetry": "B1", "kinetic_energy_and_motion": "Si 82%, Ti 16%; stretches Ti–Si"}, {"frequency_cm-1": 373, "symmetry": "B1", "kinetic_energy_and_motion": "Si 65%, Ti 35%; stretches Ti–Si"}, {"frequency_cm-1": 375, "symmetry": "B2", "kinetic_energy_and_motion": "Si 68%, Ti 30%; stretches Ti–Si"}, {"frequency_cm-1": 378, "symmetry": "A", "kinetic_energy_and_motion": "Si 73%, Ti 27%; stretches Ti–Si"}, {"frequency_cm-1": 379, "symmetry": "B3", "kinetic_energy_and_motion": "Si 77%, Ti 23%; stretches Ti–Si"}, {"frequency_cm-1": 380, "symmetry": "B2", "kinetic_energy_and_motion": "Si 69%, Ti 28%; stretches Ti–Si"}, {"frequency_cm-1": 384, "symmetry": "B1", "kinetic_energy_and_motion": "Si 74%, Ti 26%; stretches Ti–Si and Si–Si"}, {"frequency_cm-1": 392, "symmetry": "A", "kinetic_energy_and_motion": "Si 70%, Ti 30%; stretches Ti–Si"}, {"frequency_cm-1": 394, "symmetry": "B3", "kinetic_energy_and_motion": "Si 64%, Ti 35%; stretches Ti–Si"}, {"frequency_cm-1": 394, "symmetry": "B1", "kinetic_energy_and_motion": "Si 58%, Ti 42%; stretches Ti–Si"}, {"frequency_cm-1": 403, "symmetry": "B2", "kinetic_energy_and_motion": "Si 58%, Ti 42%; stretches Ti–Si"}, {"frequency_cm-1": 431, "symmetry": "B2", "kinetic_energy_and_motion": "Si 71%, Ti 28%; stretches Ti–Si"}], "optical_modes_by_where_symmetry_allows_them": {"Raman": "15A", "Raman and infrared": "18B1 + 19B2 + 17B3"}}, "structure": {"cell": {"a": 8.28, "b": 8.553, "c": 9.618}, "sites": [["Ti", "4a", 0.2494, 0, 0.25], ["Ti", "4b", 0.25, 0.5006, 0], ["Ti", "4c", 0, 0.25, 0.3747], ["Ti", "4c", 0, 0.25, 0.8766], ["Ge", "4a", 0.5862, 0, 0.25], ["Si", "4a", 0.9164, 0, 0.25], ["Si", "8d", 0.0894, 0.0015, 0.0031], ["Si", "8d", 0.1624, 0.2509, 0.1257], ["Si", "8d", 0.1633, 0.2461, 0.6218]], "relaxed_in": "r²SCAN", "starting_structure": "an ordered model of a disordered alloy, made by putting other elements into a structure from the Materials Project or the Crystallography Open Database and relaxing it with the learned potential PET-OMat"}, "ground_state": {"method": "r²SCAN", "program": "dft", "energy_above_hull_meV_per_atom": 45, "magnetic_order": "none"}, "notes_on_the_results": {"notes": ["In r²SCAN the crystal has no gap, so any laser would be in resonance.", "A separate calculation of its harmonic spectrum, by frozen waves, found no imaginary mode at its own wavevectors."]}, "run_times": {"this_property": ["r²SCAN DFPT Γ-point phonons with their ground state (24 atoms, 288 k-points): 2.4 h on 16 vCPUs (AMD EPYC)."]}}